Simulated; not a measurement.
{"material": "amorphous Zr₂Al₂O₇", "defect": "Ag in place of Al", "method": "These results are calculated by density functional theory, in the hybrid HSE06 unless a key names another functional. The film is modelled by 6 periodic cells, with no surface, which were chosen from 8 for a low energy and a wide gap. First the learned potential PET-MAD-S 1.6 quenched them from the melt at about 60 K/ps, with springs to keep hot anions from pairing. r²SCAN then aged each by keeping whichever of over 100 local disturbances lowered it, and r²SCAN+rVV10 relaxed it to zero stress. Plain r²SCAN then relaxed its atoms once more. Each site is a random Al atom of a cell. The film only relaxes about the defect, and isn't melted or annealed with it, so an impurity that was there during growth may be bonded otherwise. Our plane-wave PAW DFT code relaxed each charge at fixed volume and spin, first in r²SCAN (500 eV) from distorted starts and from the neighbouring charges' structures, and then in HSE06 (450 eV) from the best of those, at Γ. Spin–orbit coupling and zero-point motion are left out. Charged cells have Kumagai and Oba's correction, and vertical levels that of Gake et al., both in our own code, with the film's dielectric constants from perturbation theory in r²SCAN, at Γ in one to three of its cells.", "known_error": "In our tests, mostly on vacancies, H and main-group guests in oxides and nitrides, a site's thermodynamic level in HSE06 moved by 0.05 eV in VASP at the same structures (root mean square), by 0.2 in a cell four times as large, and by 0.2 with 60% more starts, which moved a mean of six sites by 0.1. Most hardly moved, and a few by 1 eV or more. Those starts moved HSE06's vertical levels by 0.4 eV, and formation energies in both HSE06 and r²SCAN by 0.2, apart from two sites in Si₃N₄. Where we compared them, HSE06's gaps of such cells lay from about 1.5 eV under measured ones (SiO₂ and AlN) to about 1 over (Nb₂O₅), so whether a level near an edge is in a real film's gap isn't settled.", "check_against_measurements": "In HSE06, eleven vertical levels in amorphous oxides were 0.9 eV from measured absorption, photoemission and detrapping energies (root mean square), which misses our bar of 0.6, though an absorption also has the attraction that these leave out. The error in a change was 1.2 eV, against 2.1 for predicting none. HSE06's thermodynamic levels in two silicate glasses failed against redox potentials in melts: under 80% of pairs were in order, and changes were worse than predicting none. A melt compensates each charge and these cells don't, and the errors follow the defect's charge, by about 1 eV for each unit.", "definitions": "A level is the Fermi level at which two relaxed charges are equal in energy, whatever barrier lies between them. A vertical level keeps the atoms of its first charge, and has no attraction between electron and hole. Each method's edges are its own highest filled and lowest empty levels of the same cell with nothing added. They can be tail states, and they and the film's own traps can lie on the miscoordinated atoms that a fast quench leaves. U is the level at which a charge gains an electron less that at which it loses one. It is given only at sites where every carrier is on or beside the defect, and the spin on the Ag changes in both steps with no bond between anions made or broken, so its mean needn't be the difference of the mean levels. A carrier counts as spread if under about half of it lies in a sphere of 15 atoms' volume. So small a cell can't hold a shallow, hydrogen-like state. A state with no unpaired electron is spin-restricted. Each method has its own state of each charge, which is the lowest that it found, except that one with a spread carrier has to be 0.7 eV lower to count, and one with a carrier trapped elsewhere 0.5 eV. Charges that weren't tried can be lower, as the film itself can trap further carriers. A bond is any contact within 0.45 Å of the covalent radii's sum that no third atom bridges at over 80°. Formation energies have the Fermi level at the method's own valence edge, and exchange atoms with fcc Ag and fcc Al. They leave out what the glass itself gained, where undoing the defect shows a gain. If the Ag held all the change, its formal valence would be the charge plus 3. An atom's spin or share is that in its Voronoi cell.", "charges_tried": ["+1", "0", "−1", "−2"], "site": "6 of 6", "place_angstrom": [3.17, 3.67, 6.39], "bonds_of_the_Al_that_was_there_in_r2scan": "O at 1.82, O at 1.82, O at 1.84, O at 1.85, O at 1.92 Å", "the_host_cells_atoms_by_number_of_bonds_in_r2scan": {"Al": {"4": 12, "5": 7, "6": 1}, "O": {"2": 2, "3": 62, "4": 5, "5": 1}, "Zr": {"5": 2, "6": 11, "7": 6, "8": 1}}, "structure_before_relaxing_made_from_the_r2scan_host": {"lattice_angstrom": [[11.048, -0.117, -0.36], [-0.117, 11.041, 0.111], [-0.36, 0.111, 11.042]], "positions_angstrom": {"Al1": [9.02, 8.22, 4.74], "Al2": [2.65, 10.62, 2.35], "Al3": [5.67, 11.03, 6.75], "Al4": [3.94, 6.44, 6.28], "Al5": [9.62, 8.71, 8.34], "Al6": [8.91, 4.61, 0.63], "Al7": [7.13, 10.67, 3.68], "Al8": [0.46, 10.47, 6.82], "Al9": [2.37, 8.99, 0.42], "Al10": [9.7, 0.18, 9.19], "Al11": [9.42, 9.19, 0.56], "Al12": [5.94, 4.72, 7.82], "Al13": [8.61, 5.56, 3.72], "Al14": [2.95, 0.6, 6.79], "Al15": [5.96, 3.73, -0.02], "Al16": [4.29, 1.49, 4.34], "Al17": [1.43, 1.29, 10.84], "Al18": [8.94, 4.15, 6.28], "Al19": [6.25, 3.6, 3.49], "O20": [9.26, 1.82, 7.86], "O21": [4.35, 4.64, -0.03], "O22": [7.74, 8.59, 0.64], "O23": [0.22, 1.42, 3.34], "O24": [2.82, 5.28, 5.41], "O25": [0.23, 1.05, 9.61], "O26": [1.49, 5.88, 9.6], "O27": [1.78, 10.68, 0.77], "O28": [10.72, 8.59, 4.51], "O29": [8.55, 9.6, 3.78], "O30": [1.68, 7.55, 1.0], "O31": [3.62, 2.22, 7.44], "O32": [5.72, 3.59, 1.79], "O33": [7.41, 3.96, 7.15], "O34": [0.45, 3.9, 3.93], "O35": [10.13, 4.37, 7.55], "O36": [9.65, 5.37, 5.15], "O37": [1.59, 2.4, 1.07], "O38": [5.91, 9.32, 3.54], "O39": [2.02, 10.0, 6.14], "O40": [4.87, 10.57, 10.47], "O41": [3.09, 2.7, 4.82], "O42": [5.23, 8.0, 10.44], "O43": [5.68, 3.58, 9.15], "O44": [5.26, 7.21, 1.98], "O45": [4.41, 4.82, 7.06], "O46": [6.75, -0.06, 1.81], "O47": [1.39, 3.78, 6.79], "O48": [5.86, 2.08, 4.12], "O49": [8.96, 2.95, 1.48], "O50": [6.36, 1.15, 7.88], "O51": [6.65, 2.02, -0.24], "O52": [7.15, 5.06, 0.29], "O53": [8.7, 8.13, 6.46], "O54": [7.9, 3.97, 3.88], "O55": [1.0, 6.65, 3.8], "O56": [8.74, 3.92, 9.99], "O57": [5.43, 5.19, 3.74], "O58": [5.74, 6.82, 6.0], "O59": [4.36, 0.34, 5.65], "O60": [9.51, 10.76, 1.37], "O61": [3.49, 7.51, 7.73], "O62": [1.48, 9.86, 3.4], "O63": [1.16, 7.09, 6.46], "O64": [2.97, 2.02, 10.27], "O65": [9.52, 2.61, 5.52], "O66": [2.39, 8.85, 9.79], "O67": [6.97, 10.97, 5.52], "O68": [7.81, 7.06, 4.05], "O69": [10.34, 8.38, 1.8], "O70": [2.74, 4.47, 2.14], "O71": [0.64, 3.54, 9.71], "O72": [1.23, 1.02, 7.15], "O73": [7.97, 8.18, 8.98], "O74": [3.69, 7.66, 4.8], "O75": [0.21, 9.27, 8.04], "O76": [6.46, 6.23, 8.55], "O77": [0.48, 5.0, 0.7], "O78": [8.52, 1.05, 3.35], "O79": [5.72, 9.39, 7.47], "O80": [10.39, -0.08, 5.23], "O81": [10.4, 7.07, 8.55], "O82": [3.71, 9.41, 1.6], "O83": [3.69, 10.89, 8.27], "O84": [8.41, 0.96, 10.11], "O85": [9.07, 6.34, 10.84], "O86": [3.33, 1.05, 2.92], "O87": [9.8, 9.58, 10.03], "O88": [9.45, 5.4, 2.22], "O89": [9.04, 10.43, 7.76], "Zr90": [1.86, 2.72, 3.06], "Zr91": [5.63, 7.43, 3.99], "Zr92": [5.73, 9.27, 1.1], "Zr93": [1.75, 8.39, 4.85], "Zr94": [8.14, 1.14, 1.0], "Zr95": [4.26, 9.05, 9.01], "Zr96": [6.95, 7.81, 7.28], "Zr97": [9.71, 2.69, 3.41], "Zr98": [2.29, 4.18, 0.01], "Zr99": [0.23, 2.64, 8.04], "Zr100": [0.19, 6.7, 1.95], "Zr101": [4.57, 1.44, 9.24], "Zr102": [10.38, 5.26, 9.42], "Zr103": [4.54, 5.3, 1.92], "Zr104": [7.62, 2.53, 8.98], "Zr105": [0.82, 5.32, 5.46], "Zr106": [10.43, 10.3, 3.2], "Zr107": [8.82, 0.69, 6.12], "Zr108": [1.4, 7.54, 8.45], "Zr109": [7.1, 7.05, 10.41], "Ag110": [3.17, 3.67, 6.39]}}, "gap_in_hse06_ev": 5.43, "gap_in_r2scan_ev": 4.22, "levels": [{"charges": "+1/0", "above_valence_edge_in_hse06_ev": 0.99, "below_conduction_edge_in_hse06_ev": 4.44, "above_valence_edge_in_r2scan_ev": 0.34, "notes_on_hse06": ["Here the spin changes on the atoms beside the Ag, and hardly on the Ag itself."]}, {"charges": "0/−1", "above_valence_edge_in_hse06_ev": 2.59, "below_conduction_edge_in_hse06_ev": 2.85, "above_valence_edge_in_r2scan_ev": 2.02}, {"charges": "−1/−2", "above_valence_edge_in_hse06_ev": 3.32, "below_conduction_edge_in_hse06_ev": 2.12, "above_valence_edge_in_r2scan_ev": 2.56}], "vertical_levels": [{"from_charge": "+1", "to_charge": "0", "above_valence_edge_in_hse06_ev": 2.52, "below_conduction_edge_in_hse06_ev": 2.92}, {"from_charge": "0", "to_charge": "+1", "above_valence_edge_in_hse06_ev": -0.15, "below_conduction_edge_in_hse06_ev": 5.59, "notes_on_hse06": ["Here it lies within the valence band."]}, {"from_charge": "0", "to_charge": "−1", "above_valence_edge_in_hse06_ev": 3.91, "below_conduction_edge_in_hse06_ev": 1.53}, {"from_charge": "−1", "to_charge": "0", "above_valence_edge_in_hse06_ev": 1.39, "below_conduction_edge_in_hse06_ev": 4.05}, {"from_charge": "−1", "to_charge": "−2", "above_valence_edge_in_hse06_ev": 4.86, "below_conduction_edge_in_hse06_ev": 0.57}, {"from_charge": "−2", "to_charge": "−1", "above_valence_edge_in_hse06_ev": 1.12, "below_conduction_edge_in_hse06_ev": 4.31}], "u_by_charge_in_hse06_ev": {"−1": 0.73}, "states_in_hse06": [{"charge": "+1", "unpaired_electrons": 1, "carriers": "on or beside the defect", "lowest_of_the_charges_tried_at_fermi_levels": "below 0.99 eV", "formation_energy_in_r2scan_ev": 8.31, "correction_included_in_hse06_ev": 0.24, "bonds_of_the_added_Ag": "O at 1.95, O at 1.95, O at 1.96, O at 2.00, O at 2.50 Å", "atoms_with_most_spin": [{"atom": "O47", "spin": 0.63, "from_the_added_atom_angstrom": 2.5, "bonds": "Zr at 2.09, Zr at 2.10, Ag at 2.50 Å"}, {"atom": "O35", "spin": 0.28, "from_the_added_atom_angstrom": 4.7, "bonds": "Al at 1.78, Zr at 2.15, Zr at 2.17 Å"}], "unpaired_electrons_tried_in_either_method": [1, 3], "starts": {"HSE06": 3, "r²SCAN": 16}, "largest_force_ev_per_angstrom": 0.016, "relaxed_positions_of_atoms_that_moved_over_0.15_angstrom": {"O31": [3.73, 2.12, 7.46], "O41": [2.78, 2.38, 4.9], "O45": [4.34, 5.05, 7.3], "O47": [1.01, 3.99, 6.84], "O48": [5.66, 2.28, 4.29], "Zr105": [0.8, 5.41, 5.3], "Ag110": [3.42, 3.66, 6.3]}}, {"charge": "0", "unpaired_electrons": 0, "carriers": "on or beside the defect", "lowest_of_the_charges_tried_at_fermi_levels": "above 0.99 eV and below 2.59 eV", "formation_energy_in_r2scan_ev": 8.65, "bonds_of_the_added_Ag": "O at 1.95, O at 1.96, O at 1.96, O at 2.02, O at 2.45 Å", "unpaired_electrons_tried_in_either_method": [0, 2], "starts": {"HSE06": 1, "r²SCAN": 10}, "largest_force_ev_per_angstrom": 0.019, "relaxed_positions_of_atoms_that_moved_over_0.15_angstrom": {"O24": [2.97, 5.29, 5.32], "O31": [3.76, 2.11, 7.44], "O35": [9.95, 4.33, 7.65], "O41": [2.86, 2.44, 4.8], "O45": [4.33, 5.07, 7.34], "O47": [1.06, 3.86, 6.68], "O48": [5.72, 2.21, 4.22], "Ag110": [3.47, 3.67, 6.28]}}, {"charge": "−1", "unpaired_electrons": 1, "carriers": "on or beside the defect", "lowest_of_the_charges_tried_at_fermi_levels": "above 2.59 eV and below 3.32 eV", "formation_energy_in_r2scan_ev": 10.66, "correction_included_in_hse06_ev": -0.03, "bonds_of_the_added_Ag": "O at 2.06, O at 2.06, O at 2.10, O at 2.14, O at 2.47 Å", "atoms_with_most_spin": [{"atom": "Ag110", "spin": 0.51}, {"atom": "O24", "spin": 0.16, "from_the_added_atom_angstrom": 2.1, "bonds": "Al at 1.84, Zr at 2.01, Ag at 2.10 Å"}, {"atom": "O45", "spin": 0.13, "from_the_added_atom_angstrom": 2.1, "bonds": "Al at 1.69, Al at 1.79, Ag at 2.06 Å"}], "unpaired_electrons_tried_in_either_method": [1], "starts": {"HSE06": 1, "r²SCAN": 11}, "largest_force_ev_per_angstrom": 0.018, "relaxed_positions_of_atoms_that_moved_over_0.15_angstrom": {"O24": [2.91, 5.41, 5.33], "O31": [3.73, 2.04, 7.57], "O35": [9.96, 4.33, 7.67], "O41": [2.8, 2.38, 4.74], "O45": [4.43, 5.17, 7.31], "O47": [1.04, 3.84, 6.67], "O48": [5.7, 2.2, 4.22], "O76": [6.62, 6.26, 8.55], "O86": [3.39, 1.0, 2.78], "Ag110": [3.47, 3.65, 6.32]}}, {"charge": "−2", "unpaired_electrons": 0, "carriers": "on or beside the defect", "lowest_of_the_charges_tried_at_fermi_levels": "above 3.32 eV", "formation_energy_in_r2scan_ev": 13.22, "correction_included_in_hse06_ev": 0.06, "bonds_of_the_added_Ag": "O at 2.13, O at 2.17, O at 2.19, O at 2.42 Å", "other_minima": [{"uncorrected_energy_over_this_in_hse06_ev": 0.07, "unpaired_electrons": 0}], "unpaired_electrons_tried_in_either_method": [0, 2], "starts": {"HSE06": 2, "r²SCAN": 14}, "largest_force_ev_per_angstrom": 0.038, "relaxed_positions_of_atoms_that_moved_over_0.15_angstrom": {"Al2": [2.62, 10.47, 2.42], "Al4": [3.97, 6.43, 6.55], "Al8": [0.31, 10.27, 6.58], "Al14": [2.85, 0.43, 6.92], "O24": [2.77, 6.08, 5.34], "O26": [1.39, 6.0, 9.62], "O27": [1.65, 10.61, 0.9], "O28": [10.78, 8.79, 4.76], "O31": [3.2, 1.88, 8.03], "O37": [1.65, 2.5, 0.95], "O38": [6.05, 9.26, 3.34], "O39": [2.03, 9.81, 6.27], "O40": [4.98, 10.44, 10.42], "O41": [3.17, 2.98, 4.29], "O45": [4.48, 5.0, 7.3], "O47": [1.14, 3.74, 6.54], "O50": [6.5, 1.13, 7.78], "O55": [0.79, 6.74, 3.78], "O58": [5.57, 7.0, 5.96], "O59": [4.22, 0.55, 5.69], "O63": [0.89, 7.04, 6.56], "O64": [3.22, 1.51, 10.65], "O65": [9.33, 2.56, 5.51], "O68": [7.86, 7.07, 4.21], "O70": [2.67, 4.65, 2.06], "O71": [0.93, 3.55, 9.58], "O72": [1.11, 0.86, 6.97], "O74": [3.74, 8.22, 4.31], "O76": [6.61, 6.2, 8.51], "O80": [10.17, -0.01, 5.22], "O83": [4.0, 10.76, 8.1], "Zr93": [1.85, 8.21, 4.91], "Zr98": [2.23, 4.36, -0.02], "Zr99": [0.39, 2.57, 7.98], "Zr101": [4.59, 1.29, 9.36], "Zr107": [8.65, 0.69, 6.25], "Zr108": [1.27, 7.64, 8.41], "Ag110": [3.52, 3.32, 6.41]}}]}